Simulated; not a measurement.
{"formula": "LiZrSbS4", "space_group": "Imma", "property": "Mössbauer parameters", "of": {"nucleus": "121Sb"}, "method": {"name": "r²SCAN", "program": "dft", "known_error": "In our tests its isomer shifts missed 16 measured ones by 0.5 mm/s on average, and its quadrupole couplings missed 83 measured ones of various elements, three of them Sb's, by 10% in the median."}, "notes": ["The parameters are for atoms at rest. Velocities are for the γ ray of 37.13 keV. The coupling is eQVzz, for the ground level's tabulated quadrupole moment Q of −543 mb (Stone, IAEA, INDC(NDS)-0833, 2021).", "The isomer shift is against InSb, from the density at the nucleus by a straight line that is fitted to the measured shifts of 16 sites. In our tests that line put InSb itself at +0.47 mm/s, and not at zero. How well it ranks similar crystals hasn't been tested.", "Spin–orbit coupling is left out, which can move the gradients at and beside Sb. In our tests it moved some heavy elements' by next to nothing, and Bi's in Bi₂Se₃ by over half.", "Where the asymmetry is near 1, the signs and Vzz's axis say little."], "caution": "The crystal's structure or ground state is in some doubt; see the notes after the results.", "structure": {"cell": {"a": 7.527, "b": 7.728, "c": 11.105}, "sites": [["Li", "4e", 0, 0.25, 0.6262], ["Zr", "4c", 0.25, 0.25, 0.25], ["Sb", "4a", 0, 0, 0], ["S", "8h", 0, 0.0192, 0.2435], ["S", "8i", 0.2485, 0.25, 0.4803]], "relaxed_in": "r²SCAN", "starting_structure": "a calculated one from the Alexandria database"}, "values": {"sites": {"Sb": {"isomer_shift_mm_per_s": -8.15, "quadrupole_coupling_mm_per_s": -1.46, "Vzz_1e21_V_per_m2": 3.33, "asymmetry": 0.95, "Vzz_axis": "at 19° to its shortest bond (to S)"}}}, "ground_state": {"method": "r²SCAN", "program": "dft", "energy_above_hull_meV_per_atom": 7, "magnetic_order": "none"}, "notes_on_the_results": {"notes": ["By Löwdin's projections, Sb's valence shell holds 1.91 s and 2.22 p electrons, of which the p orbital along the axis of Vzz holds 0.72 electrons, and the two across it 0.75 each on average. These counts move charge from anions to cations, so they compare only between sites with like neighbours, and to about 0.03 electron. In our tests an imbalance of under 0.2 electron followed the gradient poorly. In a few test crystals an s electron was worth about −19 mm/s of shift, and a p electron +1.", "The remaining notes are on the crystal's structure and ground state.", "Without spin–orbit coupling, a narrow gap in r²SCAN of a compound of Sb, Te, Hg or Tl can be too wide as well as too narrow."]}, "run_times": {"this_property": ["r²SCAN single point with electric field gradients (14 atoms, 5×5×5 k-mesh): 18 s on 4 vCPUs (Intel Xeon).", "r²SCAN single point (14 atoms, 5×5×5 k-mesh): 24 s on 4 vCPUs (Intel Xeon).", "Together these used 2.8 vCPU-minutes."]}}